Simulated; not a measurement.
{"formula": "Bi2Te3", "space_group": "R-3m", "property": "the gap in a hybrid whose share of exact exchange follows the crystal's screening", "method": {"name": "a dielectric-dependent hybrid, starting from the crystal as relaxed in r²SCAN+rVV10", "program": "dft", "run_in": "DD-r²SCANH", "by_quantity": ["band gap: DD-r²SCANH; without spin–orbit coupling, which may invert its bands"], "in_general": "DD-r²SCANH is r²SCAN with a share 1/ε∞ of exact exchange at every range. Elements beyond Ni bring spin–orbit coupling, except beside some lanthanides. Zero-point motion, narrowing wide gaps by up to 1 eV, is omitted. Allowing for both, over 39 solids (Riemelmoser et al., 2026, Nat. Commun. 17, 8323) its mean error was 0.1 eV for gaps under 4.5 eV and 0.4 above. HSE06 rivals it only below 2 eV. The DFT code gives the permittivity and the levels, and our own scripts find the band edges among them.", "caveats": ["This hybrid has no fitted number, but its authors chose r²SCAN as its base by agreement with measured band gaps, and this crystal may have been among those compared."]}, "caution": "Some of these results are doubtful; see the notes after them.", "values": {"band_gap_by_DD-r²SCANH_in_eV": null, "excess_of_the_least_direct_gap_over_the_band_gap_by_DD-r²SCANH_in_eV": null, "electronic_permittivity_by_r²SCAN": 24.24}, "structure": {"cell": {"a": 4.393, "c": 31.47}, "sites": [["Bi", "6c", 0, 0, 0.3982], ["Te", "3a", 0, 0, 0], ["Te", "6c", 0, 0, 0.2141]], "relaxed_in": "r²SCAN+rVV10", "starting_structure": "a measured one from the Crystallography Open Database"}, "notes_on_the_results": {"notes": ["The DFT code calculated the crystal as relaxed in r²SCAN+rVV10, with no atom moved, in the dielectric-dependent hybrid DD-r²SCANH, which here is r²SCAN with 4.1% exact exchange at every range.", "That share is the inverse of the electronic permittivity, which by perturbation theory in r²SCAN is 24.2, the mean of the principal values 17.9, 27.4 and 27.4. One share is a rough description of screening that differs so much by direction.", "Band gap in DD-r²SCANH, without spin–orbit coupling: 0.85 eV, direct, at Γ.", "The gap with the coupling isn't given. The coupling leaves r²SCAN with a gap of only 0.07 eV, so this calculation can't rule out that it inverts the bands, which this hybrid would misjudge."]}, "run_times": {"this_calculation": ["r²SCAN DFPT permittivity and Born charges with their ground state (5 atoms, 338 k-points, 4,096-point k-mesh for the field's response in a reduced basis): 35 min on 32 vCPUs (Intel Xeon).", "r²SCAN-based global hybrid single point (5 atoms, 100 k-points): 20 s on 16 vCPUs (Intel Xeon).", "r²SCAN-based global hybrid single point with band energies (5 atoms, 100 k-points, bands at 6 k-points): 50 s on 16 vCPUs (AMD EPYC).", "r²SCAN+SOC single point with band energies (5 atoms, 100 k-points, with a search for the band edges over many further k-points): 3.2 min on 16 vCPUs (Intel Xeon).", "Together these used 20 vCPU-hours."]}}